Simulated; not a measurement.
{"formula": "Na6WO6", "space_group": "R-3", "property": "refractive index and optical absorption", "method": {"name": "r²SCAN by independent particles, moved to HSE06's gap, without excitons, local fields, phonons or spin–orbit coupling", "program": "dft", "known_error": "In our tests on 54 crystals with direct gaps over 1.2 eV, it missed the refractive index measured below the gap by 3% on average, while Abbe numbers were about a quarter too high, and absorption near the edge was often only half the measured."}, "notes": ["If p, d or f levels of W form a band edge, spin–orbit coupling mixes them, which can brighten a weak or forbidden transition, though not one that parity forbids.", "The onsets share the error of HSE06's gap. In our tests on 35 oxides of early transition metals to which it gave over 4 eV, HSE06's gap was always wider than the measured one, mostly an edge of absorption, by 1.0 eV on average.", "Coordinates of k are in the reciprocal axes of the conventional cell.", "The remaining notes are on the crystal's structure and ground state.", "In a wide-gap oxide of Ti, V, Nb, Ta, Mo or W, the gap in r²SCAN is typically 0 to 15% below the measured edge of absorption, by our tests."], "structure": {"cell": {"a": 8.847, "c": 7.362}, "sites": [["Na", "18f", 0.046, 0.2613, 0.6696], ["W", "3a", 0, 0, 0], ["O", "18f", 0.045, 0.1975, 0.154]], "relaxed_in": "r²SCAN", "starting_structure": "a calculated one, made by putting other elements into a structure from the Materials Project or the Crystallography Open Database and relaxing it with the learned potential PET-OMat"}, "values": {"refractive_index_at_long_wavelengths": 1.81, "electronic_permittivity": 3.27, "refractive_index_at_589_nm": 1.86, "refractive_index_at_589_nm_by_polarisation": {"across c": 1.84, "along c": 1.89}, "birefringence_at_long_wavelengths": 0.038, "birefringence_at_589_nm": 0.044, "abbe_number": 22, "onset_of_direct_absorption_at_1_per_μm_eV": 4.65, "onset_above_band_gap_eV": 0.16, "onset_of_direct_absorption_at_10_per_μm_eV": 5.08, "direct_absorption_at_589_nm_per_μm": 0, "efficiency_of_an_ideal_solar_cell_0.5_μm_thick_by_direct_absorption_percent": 0.0}, "ground_state": {"method": "r²SCAN", "program": "dft", "energy_above_hull_meV_per_atom": 5, "magnetic_order": "none"}, "notes_on_the_results": {"notes": ["Every transition is moved up by 1.07 eV, which makes the least direct gap 4.51 eV, as in HSE06. That is also its band gap, to within 0.02 eV.", "The transition across r²SCAN's least direct gap, at the zone-boundary point k = (0.5, 0.5, 0), is forbidden or nearly so: its Kane energy 2|p|²/m is under 0.01 eV. The first transition at that point whose mean Kane energy is 1 eV or more lies 0.59 eV higher.", "The polarisations' onsets lie close together: their spread, from where one reaches 1 per μm to where all do, is 0.08 eV.", "Up to 12 eV, the mean ε₂, smoothed by 0.1 eV, has peaks of 7.0 at 6.1 eV, 2.4 at 7.1 eV, 2.2 at 8.4 eV and 2.5 at 11.4 eV."]}, "run_times": {"this_property": ["HSE06 single point with band energies (13 atoms, 54 k-points, bands at 2 k-points): 15 s on 16 vCPUs (Intel Xeon).", "r²SCAN single point with independent-particle optics (13 atoms, 100 k-points, 95 bands, k·p interpolation between the k-points): 65 s on 4 vCPUs (Intel Xeon).", "r²SCAN single point with independent-particle optics (13 atoms, 100 k-points, 1 k-point for the optics, 26 empty bands): 17 s on 4 vCPUs (Intel Xeon).", "Together these used 9.5 vCPU-minutes."]}}